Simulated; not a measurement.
{"formula": "Ti5Nb2Mo5", "space_group": "C2/m", "property": "electric field gradients and quadrupole couplings", "method": {"name": "r²SCAN", "program": "dft", "known_error": "In our tests on 74 crystals, 83 quadrupole couplings of various elements lay typically 10% from the measured ones, and within 25% four times in five, though small ones can be far off."}, "notes": ["The gradients are for atoms at rest. Vzz is the tensor's principal value of largest size. A coupling is the size of eQVzz/h, for the isotope's tabulated quadrupole moment Q (Stone, IAEA, INDC(NDS)-0833, 2021). A site's number counts its element's sites in the structure's order."], "caution": "Some of these results are doubtful; see the notes after them.", "structure": {"cell": {"a": 13.669, "b": 4.415, "c": 7.893, "beta": 124.9}, "sites": [["Ti", "2a", 0, 0, 0], ["Ti", "4i", 0.0791, 0, 0.4239], ["Ti", "4i", 0.1745, 0, 0.8542], ["Nb", "4i", 0.3357, 0, 0.6798], ["Mo", "2d", 0, 0.5, 0.5], ["Mo", "4i", 0.2549, 0, 0.2649], ["Mo", "4i", 0.4216, 0, 0.0956]], "relaxed_in": "r²SCAN", "starting_structure": "a calculated one from the Alexandria database"}, "values": {"sites": {"Ti1": {"Vzz_1e21_V_per_m2": -1.04, "asymmetry": 0.65, "isotope": "49Ti", "quadrupole_coupling_size_MHz": 6.2, "highest_NQR_line_MHz": 1.27}, "Ti2": {"Vzz_1e21_V_per_m2": -1.03, "asymmetry": 0.97, "isotope": "49Ti", "quadrupole_coupling_size_MHz": 6.16, "highest_NQR_line_MHz": 1.19}, "Ti3": {"Vzz_1e21_V_per_m2": -0.85, "asymmetry": 0.8, "isotope": "49Ti", "quadrupole_coupling_size_MHz": 5.05, "highest_NQR_line_MHz": 1.01}, "Nb": {"Vzz_1e21_V_per_m2": 2.91, "asymmetry": 0.34, "Vzz_axis": "along b", "isotope": "93Nb", "quadrupole_coupling_size_MHz": 22.5, "highest_NQR_line_MHz": 3.72}, "Mo1": {"Vzz_1e21_V_per_m2": 5.95, "asymmetry": 0.39, "isotope": "95Mo", "quadrupole_coupling_size_MHz": 3.17, "highest_NQR_line_MHz": 0.924}, "Mo2": {"Vzz_1e21_V_per_m2": -1.36, "asymmetry": 0.27, "isotope": "95Mo", "quadrupole_coupling_size_MHz": 0.724, "highest_NQR_line_MHz": 0.214}, "Mo3": {"Vzz_1e21_V_per_m2": 2.74, "asymmetry": 0.46, "isotope": "95Mo", "quadrupole_coupling_size_MHz": 1.46, "highest_NQR_line_MHz": 0.42}}}, "ground_state": {"method": "r²SCAN", "program": "dft", "energy_above_hull_meV_per_atom": 10, "magnetic_order": "none"}, "notes_on_the_results": {"notes": ["By Löwdin's projections, Nb's d orbitals hold 4.45 electrons, and dxy + dx²−y² − (dxz + dyz)/2 − dz² is −0.04, with z along the axis of Vzz. These counts move charge from anions to cations, so they compare only between sites with like neighbours, and to about 0.03 electron. A positive imbalance makes Vzz more positive, but uneven p orbitals, which aren't counted, often outweigh it.", "At Ti1, Ti2, Ti3, Mo1, Mo2 and Mo3, a coarser mesh of k-points may change the gradient by up to a quarter, or by 0.04 × 10²¹ V/m² where it is small.", "Where the asymmetry is near 1, Vzz's sign and axis say little."]}, "run_times": {"this_property": ["r²SCAN single point with electric field gradients, 2 runs (12 atoms): 12 s (540 k-points) and 30 s (1,080 k-points) on 16 vCPUs (AMD EPYC).", "r²SCAN single point (12 atoms, 540 k-points): 23 s on 16 vCPUs (AMD EPYC).", "Together these used 17 vCPU-minutes."]}}